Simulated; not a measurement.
{"formula": "Cd7P10", "space_group": "Fdd2", "property": "electric field gradients and quadrupole couplings", "method": {"name": "r²SCAN", "program": "dft", "known_error": "In our tests on 74 crystals, 83 quadrupole couplings of various elements lay typically 10% from the measured ones, and within 25% four times in five, though small ones can be far off."}, "notes": ["The gradients are for atoms at rest. Vzz is the tensor's principal value of largest size. A site's number counts its element's sites in the structure's order.", "The remaining notes are on the crystal's structure and ground state.", "The gap in r²SCAN is typically 20 to 30% too narrow, by our tests."], "caution": "Some of these results are doubtful; see the notes after them.", "structure": {"cell": {"a": 23.102, "b": 27.709, "c": 4.645}, "sites": [["Cd", "8a", 0, 0, 0], ["Cd", "16b", 0.0029, 0.201, 0.4763], ["Cd", "16b", 0.117, 0.2879, 0.6587], ["Cd", "16b", 0.1192, 0.4184, 0.2796], ["P", "16b", 0.0338, 0.1339, 0.8369], ["P", "16b", 0.0367, 0.0642, 0.6321], ["P", "16b", 0.0417, 0.4365, 0.8641], ["P", "16b", 0.0445, 0.3701, 0.6096], ["P", "16b", 0.0822, 0.2484, 0.1998]], "relaxed_in": "r²SCAN", "starting_structure": "a measured one from the Crystallography Open Database"}, "values": {"sites": {"Cd1": {"Vzz_1e21_V_per_m2": 13.3, "asymmetry": 0.24, "Vzz_axis": "along a"}, "Cd2": {"Vzz_1e21_V_per_m2": 12.4, "asymmetry": 0.33, "Vzz_axis": "at 80° to its shortest bond (to P)"}, "Cd3": {"Vzz_1e21_V_per_m2": -17.1, "asymmetry": 0.4, "Vzz_axis": "at 14° to its shortest bond (to P)"}, "Cd4": {"Vzz_1e21_V_per_m2": -6.2, "asymmetry": 0.91, "Vzz_axis": "at 58° to its shortest bond (to P)"}, "P1": {"Vzz_1e21_V_per_m2": -8.04, "asymmetry": 0.87}, "P2": {"Vzz_1e21_V_per_m2": -6.66, "asymmetry": 0.99}, "P3": {"Vzz_1e21_V_per_m2": 7.35, "asymmetry": 0.76}, "P4": {"Vzz_1e21_V_per_m2": 7.09, "asymmetry": 0.88}, "P5": {"Vzz_1e21_V_per_m2": 1.69, "asymmetry": 0.58}}}, "ground_state": {"method": "r²SCAN", "program": "dft", "energy_above_hull_meV_per_atom": 21, "magnetic_order": "none"}, "notes_on_the_results": {"notes": ["Where the asymmetry is near 1, Vzz's sign and axis say little."]}, "run_times": {"this_property": ["r²SCAN single point with electric field gradients (34 atoms, 81 k-points): 34 s on 16 vCPUs (AMD EPYC)."]}}